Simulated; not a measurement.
{"formula": "SrY2Si3O10", "space_group": "P2_1/m", "property": "orbital make-up of the electronic states", "method": {"name": "r²SCAN, with Löwdin's projections of the states", "program": "our DFT code", "known_error": "In our tests on 61 crystals, our DFT code and VASP agreed within 0.05 eV on a centre and 1 point on a share nine times in ten, but another choice of orbitals often changes a share by 10 to 60% of itself, and typically moves a centre by 0.1 eV, or by 0.3 for an early metal's d and 0.7 for a metal's p."}, "notes": ["Our DFT code projects the states on free atoms' orbitals, made orthogonal by Löwdin's method, and our own script averages over energy, so counts and shares are approximate.", "A shell's centre is the mean energy of the middle 80% of its filled states, over all its element's atoms, and its marks are the means around their 10% and 90% points. Its count includes its share of the bonds, so a formally empty shell has one too.", "What a shell has below the lowest energy that is counted, as in the 2s bands of N, O and F, is left out, so its count can be short.", "Energies are from the valence-band top, and states are counted down to −12 eV. A shell may have gaps between its marks, so its centre is a mean and needn't be a level. Weight in a distant band can pull a mark far out, and the centre too.", "The shares of the highest filled and the lowest empty state are means over any states that are degenerate with them. Those within 0.3 eV can differ, since a flatter band nearby can outweigh that state.", "The empty d shell of Sr is projected on for the shares, and not for the counts.", "The d shells of Sr and Y are wide enough to take in part of the neighbours' states, so their weight in the filled states can be too high.", "The remaining notes are on the crystal's structure and ground state.", "The gap in r²SCAN is typically 20 to 30% too narrow, by our tests."], "caution": "Some of these results are doubtful; see the notes after them.", "values": {"filled_shells": {"Y 4d": {"electrons_per_atom": 1.1, "centre_eV": -2.83, "lower_mark_eV": -4.9, "upper_mark_eV": -0.9}, "Si 3p": {"electrons_per_atom": 0.9, "centre_eV": -4.02, "lower_mark_eV": -6.2, "upper_mark_eV": -2.0}, "O 2p": {"electrons_per_atom": 5.1, "centre_eV": -2.34, "lower_mark_eV": -5.1, "upper_mark_eV": -0.5}}, "shares_within_0.3_eV_of_the_valence_band_top_percent": {"O 2p": 95, "Y 4d": 2, "Sr 4d": 1, "Si 3p": 1, "the rest": 2}, "shares_within_0.3_eV_of_the_conduction_band_bottom_percent": {"Sr 4d": 3, "Y 4d": 3, "O 2p": 3, "Si 3p": 2, "the rest": 89}, "shares_of_the_highest_filled_state_percent": {"O 2p": 97, "Sr 4d": 1, "Y 4d": 1, "Si 3p": 1, "the rest": 1}, "shares_of_the_lowest_empty_state_percent": {"Sr 4d": 3, "Y 4d": 2, "Si 3p": 1, "O 2p": 1, "the rest": 93}}, "structure": {"cell": {"a": 5.432, "b": 11.851, "c": 6.819, "beta": 105.75}, "sites": [["Sr", "2e", 0.2293, 0.25, 0.5149], ["Y", "4f", 0.171, 0.5967, 0.184], ["Si", "2e", 0.4092, 0.25, 0.0275], ["Si", "4f", 0.3005, 0.5596, 0.7028], ["O", "2e", 0.1203, 0.25, 0.878], ["O", "2e", 0.6171, 0.25, 0.8968], ["O", "4f", 0.1156, 0.5465, 0.8548], ["O", "4f", 0.1476, 0.6243, 0.4987], ["O", "4f", 0.4213, 0.0605, 0.6696], ["O", "4f", 0.4465, 0.1396, 0.1791]], "relaxed_in": "r²SCAN", "starting_structure": "a guess, made by putting other elements into a known structure and scaling its cell"}, "ground_state": {"method": "r²SCAN", "program": "our DFT code", "energy_above_hull_meV_per_atom": 9, "magnetic_order": "none"}, "notes_on_the_results": {"notes": ["The rest of the states lies in shells that aren't named, such as most elements' outer s, or in no orbital, as between the atoms. At the conduction-band bottom it is so large that the named shells are a poor description. Most metals' empty p shells aren't projected on, so their neighbours' counts and shares take in part of that weight.", "The remaining notes are on the crystal's structure and ground state.", "The crystal lies 9 meV per atom above another structure of this formula, a measured one (COD 9016530) in space group P-1."]}, "run_times": {"this_property": ["Our DFT code, r²SCAN single point with density of states, 2 runs (32 atoms, 60 k-points, 495-point k-mesh for the density of states): 63 to 77 s each on 16 vCPUs (AMD EPYC).", "Of these, the runs added for the analysis of the shells (methods run: r²SCAN) used 17 vCPU-minutes.", "Of these, the runs added for the analysis of the band edges (methods run: r²SCAN) used 21 vCPU-minutes.", "A calculation may also rest on runs that weren't added for it."]}}